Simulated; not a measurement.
{"formula": "C10H14O4", "space_group": "C2", "property": "spin–orbit splittings at the band edges", "method": {"name": "r²SCAN with spin–orbit coupling", "program": "dft", "known_error": "In our tests on 11 semiconductors with no atom heavier than tellurium, r²SCAN's split-off energies were typically 5% under the measured ones (in Carrier and Wei, arXiv:cond-mat/0403409), while its gaps are usually too narrow, and its spin splittings have had only one test against measurement (Sakano et al., arXiv:1205.3005)."}, "notes": ["The bands, and so the gap, were made self-consistent with spin–orbit coupling, with no atom moved.", "Coordinates of k are in the reciprocal axes of the conventional cell.", "The remaining notes are on the crystal's structure and ground state.", "In a crystal of molecules, the gap in r²SCAN+rVV10 was typically 35 to 45% narrower than by G₀W₀ in our tests."], "structure": {"cell": {"a": 10.268, "b": 5.731, "c": 14.888, "beta": 93.41}, "sites": [["C", "4c", -0.0017, 0, 0.2449], ["C", "4c", 0.0061, 0.0003, 0.6518], ["C", "4c", 0.0114, 0.7425, 0.3761], ["C", "4c", 0.0306, 0.7461, 0.7792], ["C", "4c", 0.0877, 0.2025, 0.9021], ["C", "4c", 0.1115, 0.136, 0.8043], ["C", "4c", 0.1106, 0.1206, 0.3973], ["C", "4c", 0.1646, 0.0198, 0.9574], ["C", "4c", 0.2096, 0.9241, 0.4056], ["C", "4c", 0.2245, 0.9576, 0.8147], ["H", "4c", 0.0157, 0.2069, 0.0853], ["H", "4c", 0.0159, 0.6765, 0.1621], ["H", "4c", 0.0618, 0.672, 0.5814], ["H", "4c", 0.0948, 0.0521, 0.2249], ["H", "4c", 0.0996, 0.0677, 0.6318], ["H", "4c", 0.0861, 0.1773, 0.4643], ["H", "4c", 0.1079, 0.8596, 0.9665], ["H", "4c", 0.1279, 0.3753, 0.9172], ["H", "4c", 0.1383, 0.289, 0.7663], ["H", "4c", 0.1445, 0.2722, 0.3612], ["H", "4c", 0.2026, 0.0818, 0.0229], ["H", "4c", 0.1936, 0.483, 0.2275], ["H", "4c", 0.2182, 0.4446, 0.5385], ["H", "4c", 0.2412, 0.4011, 0.6573], ["O", "4c", 0.0101, 0.6081, 0.2946], ["O", "4c", 0.1329, 0.7208, 0.4238], ["O", "4c", 0.1696, 0.7331, 0.794], ["O", "4c", 0.2262, 0.4686, 0.0954]], "relaxed_in": "r²SCAN+rVV10", "starting_structure": "a measured one from the Crystallography Open Database"}, "values": {"r²SCAN_gap_without_the_coupling_eV": 6.36, "r²SCAN_gap_with_the_coupling_eV": 6.36, "valence_top_at": "zone-boundary point k = (0, 0, 0.5)", "conduction_bottom_at": "zone-boundary point k = (0, 0, 0.5)", "valence_spin_splitting_meV": 0, "valence_spin_splitting_coefficient_α_eV_Å": "under 0.05", "conduction_spin_splitting_meV": 0, "conduction_spin_splitting_coefficient_α_eV_Å": "under 0.05"}, "ground_state": {"method": "r²SCAN+rVV10", "program": "dft", "energy_above_hull_meV_per_atom": 200, "magnetic_order": "none"}, "notes_on_the_results": {"notes": ["Without the coupling, neither edge is a threefold level that lies clear of the other bands, so no split-off energy is given.", "Spins at the valence edge: the band's two branches lie within 1 meV of each other. Near the zone-boundary point k = (0, 0, 0.5) they have no splitting that is linear in k, or one with a coefficient under 0.05 eV Å. The fit gives about 0.006, which is too small to be resolved here.", "Spins at the conduction edge: the band's two branches lie within 1 meV of each other. Near the zone-boundary point k = (0, 0, 0.5) they have no splitting that is linear in k, or one with a coefficient under 0.05 eV Å.", "The remaining notes are on the crystal's structure and ground state.", "Its volume ends 7% smaller than in the measured structure from which it began. The calculation leaves out thermal and zero-point expansion.", "Another structure of this formula, in space group Pbcn, made of separate C₁₀H₁₄O₄ molecules whose atoms are bonded differently, lies 41 meV per atom below the crystal."]}, "run_times": {"this_property": ["r²SCAN single point, 2 runs (56 atoms): 8 s (24 k-points) and 17 s (98 k-points) on 16 vCPUs (AMD EPYC).", "r²SCAN single point with band energies, 2 runs (56 atoms, 24 k-points): 15 s (bands at 27 k-points) and 24 s (bands at 49 k-points) on 16 vCPUs (AMD EPYC).", "r²SCAN+SOC single point with band energies (56 atoms, 24 k-points, with a search for the band edges over many further k-points): 88 s on 16 vCPUs (Intel Xeon).", "Together these used 41 vCPU-minutes."]}}